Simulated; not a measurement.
{"material": "amorphous Ta₂₀Te₈₀ oxide", "nominal_atomic_percent": {"O": 67.74, "Ta": 6.45, "Te": 25.81}, "how_its_cells_were_made": "The learned potential PET-MAD-S 1.6 cooled 6 melts of about 98 atoms (starting temperature 2600 to 3300 K) at 57 to 72 K/ps, with its pressure corrected to DFT's, to 45% of their starting temperature, and then to 300 K in a few ps. VASP, in r²SCAN+rVV10 without spin, then relaxed each glass's atoms and volume at 0 K. Springs kept the hot anions from pairing. So fast a quench leaves more disorder than a real glass has, and the composition may really crystallise or unmix.", "cell": "Number 2 of 6. One cell's values scatter about the glass's.", "atoms_in_the_cell": {"O": 65, "Ta": 6, "Te": 25}, "structure": {"method": "A learned potential's quench, last relaxed in r²SCAN+rVV10 by our DFT code.", "cubic_cell_side_angstrom": 11.4, "positions_angstrom": {"O": [[6.04, 9.53, 8.41], [2.64, 4.86, 2.2], [0.02, 1.04, 3.83], [0.67, 6.06, 0.61], [9.69, 2.91, 5.66], [5.65, 1.65, 4.24], [0.62, 3.67, 4.05], [7.04, 4.58, 0.57], [4.42, 4.69, 7.99], [4.32, 4.82, 11.32], [6.73, 8.81, 1.14], [5.5, 6.52, 1.79], [7.91, 11.16, 0.17], [6.63, 7.21, 4.3], [9.12, 9.98, 8.42], [9.33, 6.52, 0.34], [7.61, 9.59, 3.75], [2.47, 0.5, 5.47], [1.74, 9.28, 4.79], [5.18, 8.18, 10.61], [1.77, 2.9, 8.38], [6.29, 0.05, 6.3], [4.85, 8.83, 3.08], [0.9, 2.12, 1.72], [9.61, 3.01, 2.79], [7.57, 8.88, 6.31], [2.2, 7.85, 7.53], [3.6, 6.78, 4.1], [11.11, 5.36, 5.9], [2.53, 6.38, 9.85], [11.36, 10.43, 6.98], [4.31, 2.54, 9.4], [7.35, 0.41, 8.87], [3.12, 4.25, 4.99], [3.72, 0.66, 7.98], [4.25, 9.43, 5.7], [10.08, 1.85, 0.28], [0.08, 10.72, 9.9], [8.81, 0.2, 6.33], [8.97, 0.28, 2.56], [3.46, 9.88, 9.38], [6.18, 11.3, 2.23], [11.28, 10.95, 1.35], [3.23, 7.27, 0.86], [5.49, 2.28, 0.23], [2.05, 11.2, 2.81], [5.05, 6.87, 6.46], [4.19, 1.43, 2.2], [10.3, 1.55, 8.3], [1.9, 3.82, 10.96], [5.72, 2.63, 6.95], [11.19, 8.49, 11.28], [8.15, 2.49, 10.24], [9.13, 7.48, 9.01], [5.64, 3.97, 2.89], [10.83, 3.77, 9.79], [8.39, 6.3, 5.91], [2.54, 0.75, 10.61], [8.43, 4.99, 9.73], [6.39, 6.44, 8.72], [10.29, 7.9, 6.74], [9.43, 8.93, 1.81], [1.07, 8.6, 2.26], [4.05, 10.1, 1.13], [0.1, 6.33, 8.52]], "Ta": [[2.47, 5.55, 0.33], [7.47, 10.45, 7.48], [10.35, 1.43, 2.11], [4.86, 7.88, 4.78], [4.85, 8.26, 1.11], [7.95, 10.04, 1.93]], "Te": [[9.91, 6.03, 7.28], [4.16, 0.32, 9.85], [1.72, 1.84, 3.37], [0.97, 2.48, 10.06], [0.95, 10.08, 11.4], [6.04, 2.01, 2.2], [0.58, 10.02, 3.37], [2.15, 5.39, 3.98], [8.81, 0.6, 10.14], [5.59, 3.78, 10.49], [5.99, 5.41, 7.2], [8.0, 6.79, 10.28], [10.22, 4.19, 4.43], [8.32, 8.01, 4.82], [6.8, 5.32, 2.29], [4.36, 10.9, 2.86], [3.67, 2.65, 7.54], [6.82, 1.75, 5.7], [10.81, 9.09, 8.27], [9.38, 3.8, 11.01], [2.5, 10.26, 6.29], [10.54, 0.98, 6.6], [4.56, 8.4, 8.86], [1.92, 6.11, 8.07], [10.77, 7.35, 1.37]]}}, "density": {"method": "The volume that VASP's r²SCAN+rVV10 gave after the learned potential's quench.", "known_error": "It was 4% from the measured density (root mean square) in 45 oxide glasses and dense films.", "g_per_cm3": 5.96}, "thermal_conductivity": {"method": "Calculated by the harmonic theory of Allen and Feldman, in r²SCAN+rVV10 without spin, by our plane-wave PAW DFT code. That relaxed the cell's atoms again at its volume, to 0.003 eV/Å, and found its force constants by perturbation theory, at 500 eV and Γ. They were interpolated to 4×4×4 wavevectors, with the long-ranged forces of the Born charges. A mode's diffusivity sums its couplings to the others by the heat flux, and we gave that sum's delta function a Gaussian's standard deviation of 0.97 meV, which is four spacings of the lower half of the modes. The modes have Bose–Einstein statistics, and the structure is frozen at every temperature. Anharmonicity, the long free paths of sound waves, any electrons' heat and a film's interfaces are left out.", "known_error": "It usually reads low, and it failed its check on films. For about 55 bulk oxide glasses at room temperature, it gave a median 0.8 of the measured value, and 0.65 to 1.1 for eight in ten. About a quarter of those were measured as diffusivities, which we multiplied by our own heat capacities. For 19 oxide and nitride films the median was 0.8 too, but that range was 0.5 to 1.6, and it predicted the changes between one laboratory's films no better than assuming none. In–Zn and In–Ga–Zn oxides read 0.45 to 0.75, and no oxide of Hf or Zr could be checked. Other temperatures are nearly unchecked, and the cold values can be much lower still, as Si₃N₄'s was at 100 K.", "at_300_k_w_per_m_k": 0.583, "along_x_y_and_z_at_300_k_w_per_m_k": [0.55, 0.647, 0.552], "by_temperature_w_per_m_k": {"100 K": 0.327, "150 K": 0.427, "200 K": 0.497, "250 K": 0.547, "300 K": 0.583, "400 K": 0.629, "500 K": 0.655, "600 K": 0.671}}, "dielectric_response": {"method": "Perturbation theory in r²SCAN+rVV10 by our DFT code, on a shifted 2×2×2 mesh, with the ions' part from the harmonic modes at Γ. One soft mode can dominate that part in a cell.", "known_error": "These weren't themselves checked against measurements. In 356 oxide cells both constants were a median 2% above those of a method in VASP, whose static constant erred by about 25% against measured oxides. That one was 1.6 to 1.8 times too high for five of nine films with much La or Zr, and only 0.4 to 0.6 of the four highest measured constants, those of Nb₂O₅, SrTa₂O₆, LaLuO₃ and a bismuth borate.", "electronic_dielectric_constant": 4.61, "static_dielectric_constant": 23.8, "mean_born_charges_e": {"O": -2.37, "Ta": 6.96, "Te": 4.5}}, "run_times": ["r²SCAN+rVV10 relaxation, perturbation theory with a field and Allen–Feldman sums in our DFT code (96 atoms): 641 s on 16 vCPUs (AMD EPYC)."]}